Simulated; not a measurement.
{"material": "amorphous SiO₂/largely crystalline HfO₂ with an oxide layer of 75% Ag and 25% Mg", "family": "dipole layers between amorphous silica and largely crystalline hafnia", "design": {"dopant": "Mg", "codopant": "Ag", "share": 75}, "added_cations_1e14_per_cm2": {"Ag": 5.44, "Mg": 1.81}, "method": "Learned potentials made this structure. NEP89 quenched the two films, and PET-MAD relaxed them, and then, with every mass set to 25 u, melted the middle of the stack at 5000 K, held it at 3200 K for 4.5 ps, cooled it to 1400 K in 9 ps and then to 100 K, and relaxed it. r²SCAN at 500 eV (PAW, Γ point, dipole correction) then relaxed it for up to 12 steps, towards 0.12 eV/Å. Atoms tagged 0 stayed where the potentials put them, and those tagged 2 moved as one body. The undoped stacks' and crystalline oxides' values were calculated beforehand in the DFT code, with the same PAW files. A threshold shift is the vacuum step of a blank, which is the same stack with a layer of HfO₂, less this stack's.", "check_against_measurements": "This method missed its check: for six elements, differences between mean shifts were 0.32 V off, where 0.25 was allowed and predicting no change gives 0.44. That supports a large change's direction, and not its size. The other quantities are unchecked. No measured shift was compared for Ag.", "limits": "There is no silicon channel, gate metal or fixed charge, and the layer was put at the interface by hand. The potentials have no explicit long-range electrostatics. PET-MAD's energies favour large dipoles more than r²SCAN's do, so it probably exaggerates differences between layers. The slab's free faces can set its gap. The melt's height is fixed by an assumed volume for each oxide, which the added thickness mostly repeats.", "note": "This is one small glass. Its step scatters from glass to glass by 0.6 to 1.2 V, depending on the layer, so only the mean of many is a prediction. A state's shares are as the DFT code divides it among the atoms, and another division would give other shares.", "zero_of_the_shifts": "The blank only adds HfO₂ to HfO₂, which should shift nothing, yet its vacuum step lies 0.26 ± 0.05 V from that of the stack with no layer, for an unknown cause. So the zero of these shifts is unsure by about that much, and those from the blank were mostly more negative than the measured ones.", "threshold_shift_of_all_cells_V": {"mean": -0.831, "standard_error": 0.078, "cells": 123, "mean_from_the_stack_with_no_layer": -0.569}, "r2SCAN": {"vacuum_step_hafnia_less_silica_eV": -0.915, "slab_gap_eV": 2.803, "highest_filled_state_shares": {"Si": 0.01, "O": 0.36, "Hf": 0.02, "Ag": 0.61, "Mg": 0.0}, "lowest_empty_state_shares": {"Si": 0.02, "O": 0.4, "Hf": 0.05, "Ag": 0.52, "Mg": 0.01}, "threshold_shift_V": -0.332, "largest_force_left_eV_per_angstrom": 0.12, "dopants": {"Ag": {"effective_coordination_number": 3.1, "oxygen_bond_angstrom": 2.332, "share_of_its_oxygens_on_Si": 0.5, "share_of_its_oxygens_on_Hf": 0.57}, "Mg": {"effective_coordination_number": 4.37, "oxygen_bond_angstrom": 2.016, "share_of_its_oxygens_on_Si": 0.43, "share_of_its_oxygens_on_Hf": 0.57}}, "Si_O_Si_bridges": 46, "oxygens_on_one_Si": 5, "O_O_bonds": 0}, "structure_from_the_learned_potentials": {"cell_angstrom": [10.5, 10.5, 28.0], "elements": "Si O O O O O O Si O Si O O Si O Si Si O O O O O O O Si O Si Si Si O Si O O Si O Si O O O Si Si O O O O O O Si Si O O O O O O Si Si O O O O O Si Si O O O O Si O Si O Si Hf O O Hf O O Hf Hf Hf O O Hf O O Hf O O O O O O Hf Hf O O Hf O O O O O O O O Hf O O Hf O O Hf Hf O O Hf O O O O O O Hf O Hf O O O Hf O O O Hf Hf Hf Hf O O O O O Hf Hf O Ag Ag Mg O O Ag Ag Ag Ag O Mg O", "tags": "1110101010101110100110010101011000111110100101100001110011010011010000012111122211122211212122121112111211122212212212112221211112122121212122221111111111111", "positions_angstrom": [[8.572, 3.526, 11.623], [1.76, 10.16, 10.89], [2.947, 4.798, 14.564], [4.388, 4.452, 6.004], [3.015, 7.84, 11.437], [7.135, 4.186, 5.936], [1.982, 1.944, 11.858], [8.097, 5.47, 6.312], [7.93, 2.063, 11.684], [2.338, 1.19, 5.748], [6.477, 1.532, 9.737], [5.652, 2.505, 7.381], [5.798, 6.338, 8.969], [7.26, 6.568, 9.638], [9.774, 6.974, 11.728], [0.326, 8.301, 8.373], [8.461, 7.942, 11.622], [5.387, 7.601, 7.981], [7.51, 8.94, 6.915], [9.031, 10.463, 11.114], [4.348, 3.246, 12.982], [2.685, 3.723, 7.716], [7.8, 0.941, 7.505], [1.218, 3.233, 11.222], [9.202, 10.196, 5.359], [7.433, 0.664, 10.886], [0.176, 9.542, 5.691], [3.353, 4.486, 13.001], [9.549, 5.746, 5.611], [2.825, 0.86, 11.004], [9.732, 6.01, 10.393], [5.148, 8.707, 5.719], [6.307, 1.23, 8.153], [0.181, 9.492, 7.305], [1.756, 8.565, 10.821], [5.083, 10.017, 14.166], [9.507, 8.457, 9.273], [4.782, 6.343, 10.226], [8.466, 5.48, 9.483], [5.132, 10.328, 5.976], [4.232, 5.917, 12.74], [1.743, 5.409, 5.776], [5.978, 4.854, 8.217], [2.136, 4.461, 11.864], [0.517, 6.892, 7.583], [3.251, 1.543, 9.55], [4.41, 7.092, 11.622], [0.481, 6.482, 6.009], [0.49, 7.967, 5.223], [2.345, 2.781, 5.29], [3.814, 0.568, 5.43], [7.176, 9.714, 9.891], [1.662, 8.276, 9.247], [10.207, 3.414, 11.752], [2.765, 4.144, 6.146], [6.256, 7.944, 6.651], [8.159, 4.037, 10.119], [5.358, 8.297, 12.152], [8.501, 5.274, 7.887], [4.097, 0.228, 11.749], [6.557, 0.323, 5.313], [7.849, 10.387, 6.244], [5.236, 9.894, 12.573], [0.527, 7.986, 11.666], [1.267, 0.123, 5.118], [1.19, 2.974, 9.582], [5.297, 0.058, 7.601], [2.272, 2.344, 8.461], [1.971, 1.234, 7.331], [5.749, 4.013, 6.827], [7.004, 6.656, 6.032], [8.532, 9.039, 10.415], [9.914, 2.137, 22.446], [10.088, 0.666, 18.148], [7.063, 3.949, 19.185], [0.611, 5.46, 18.757], [8.898, 7.228, 15.538], [3.516, 3.886, 22.873], [2.074, 7.385, 21.351], [4.664, 5.634, 22.439], [3.297, 3.842, 17.378], [6.942, 5.643, 17.241], [1.533, 7.371, 19.141], [9.912, 5.636, 22.455], [5.914, 5.635, 20.854], [5.956, 0.384, 22.821], [0.893, 2.086, 18.676], [10.041, 3.592, 18.384], [8.764, 7.388, 22.882], [2.001, 2.307, 17.078], [8.768, 0.393, 22.881], [4.688, 0.383, 18.435], [8.765, 3.885, 22.877], [4.663, 9.132, 22.445], [5.792, 2.135, 18.578], [0.664, 9.13, 20.87], [7.502, 2.107, 17.335], [8.092, 5.757, 14.295], [1.769, 5.594, 17.121], [0.707, 3.888, 22.82], [4.418, 7.6, 18.656], [1.959, 3.903, 19.203], [9.345, 5.965, 18.103], [3.192, 9.133, 21.057], [6.744, 9.057, 16.995], [8.9, 0.032, 15.475], [2.966, 7.3, 17.267], [8.443, 2.138, 21.058], [0.708, 0.386, 22.82], [7.329, 7.387, 21.348], [4.792, 2.621, 16.815], [3.516, 7.384, 22.872], [9.915, 9.136, 22.457], [5.625, 5.664, 18.732], [8.442, 9.139, 21.07], [3.188, 5.635, 21.056], [5.703, 9.233, 18.805], [0.67, 2.135, 20.864], [4.556, 3.854, 18.975], [7.129, 0.294, 19.189], [0.662, 5.639, 20.868], [3.195, 2.134, 21.063], [5.957, 3.891, 22.82], [8.306, 4.046, 17.468], [3.516, 0.383, 22.876], [0.637, 9.3, 18.705], [4.326, 5.588, 17.038], [1.855, 0.336, 19.278], [6.97, 7.394, 19.21], [7.33, 0.388, 21.353], [9.263, 8.847, 18.097], [8.441, 5.638, 21.067], [5.956, 7.381, 22.816], [8.118, 7.362, 17.333], [7.327, 3.888, 21.348], [8.337, 0.194, 17.282], [4.663, 2.135, 22.452], [3.915, 7.794, 15.652], [5.917, 2.141, 20.869], [7.892, 4.498, 12.705], [0.706, 7.387, 22.829], [5.917, 9.131, 20.863], [2.078, 3.884, 21.347], [2.079, 0.384, 21.349], [9.795, 6.295, 13.175], [9.066, 0.073, 13.385], [4.725, 1.73, 14.739], [5.708, 8.523, 15.225], [6.356, 6.688, 14.643], [8.594, 4.345, 15.554], [5.478, 2.986, 11.191], [0.973, 5.844, 14.552], [0.005, 8.828, 15.374], [3.156, 0.265, 16.689], [1.681, 8.931, 17.025], [4.542, 6.023, 14.963], [6.601, 0.136, 12.195]]}, "structure_after_r2SCAN": {"cell_angstrom": [10.5, 10.5, 28.0], "elements": "Si O O O O O O Si O Si O O Si O Si Si O O O O O O O Si O Si Si Si O Si O O Si O Si O O O Si Si O O O O O O Si Si O O O O O O Si Si O O O O O Si Si O O O O Si O Si O Si Hf O O Hf O O Hf Hf Hf O O Hf O O Hf O O O O O O Hf Hf O O Hf O O O O O O O O Hf O O Hf O O Hf Hf O O Hf O O O O O O Hf O Hf O O O Hf O O O Hf Hf Hf Hf O O O O O Hf Hf O Ag Ag Mg O O Ag Ag Ag Ag O Mg O", "tags": "1110101010101110100110010101011000111110100101100001110011010011010000012111122211122211212122121112111211122212212212112221211112122121212122221111111111111", "positions_angstrom": [[8.549, 3.446, 11.53], [1.726, 10.175, 10.872], [3.018, 4.477, 14.428], [4.388, 4.452, 6.004], [3.027, 7.88, 11.398], [7.135, 4.186, 5.936], [1.96, 1.937, 11.838], [8.097, 5.47, 6.312], [7.91, 2.0, 11.66], [2.338, 1.19, 5.748], [6.461, 1.47, 9.732], [5.652, 2.505, 7.381], [5.797, 6.341, 8.97], [7.253, 6.512, 9.667], [9.808, 6.907, 11.671], [0.326, 8.301, 8.373], [8.49, 7.872, 11.605], [5.387, 7.601, 7.981], [7.51, 8.94, 6.915], [9.004, 10.42, 11.045], [4.409, 3.236, 12.523], [2.685, 3.723, 7.716], [7.8, 0.941, 7.505], [1.176, 3.201, 11.174], [9.202, 10.196, 5.359], [7.384, 0.605, 10.887], [0.176, 9.542, 5.691], [3.354, 4.392, 12.823], [9.549, 5.746, 5.611], [2.814, 0.864, 10.977], [9.751, 5.954, 10.333], [5.148, 8.707, 5.719], [6.307, 1.23, 8.153], [0.181, 9.492, 7.305], [1.751, 8.581, 10.802], [4.934, 9.978, 14.117], [9.489, 8.416, 9.252], [4.766, 6.322, 10.213], [8.466, 5.434, 9.47], [5.132, 10.328, 5.976], [4.137, 5.894, 12.688], [1.743, 5.409, 5.776], [5.978, 4.854, 8.217], [2.076, 4.455, 11.764], [0.517, 6.892, 7.583], [3.256, 1.561, 9.541], [4.384, 7.082, 11.605], [0.481, 6.482, 6.009], [0.49, 7.967, 5.223], [2.345, 2.781, 5.29], [3.814, 0.568, 5.43], [7.11, 9.619, 9.926], [1.669, 8.292, 9.229], [10.17, 3.357, 11.711], [2.765, 4.144, 6.146], [6.256, 7.944, 6.651], [8.18, 3.939, 10.002], [5.354, 8.258, 12.158], [8.501, 5.274, 7.887], [4.084, 0.191, 11.674], [6.557, 0.323, 5.313], [7.849, 10.387, 6.244], [5.187, 9.87, 12.539], [0.539, 7.948, 11.634], [1.267, 0.123, 5.118], [1.148, 2.932, 9.543], [5.297, 0.058, 7.601], [2.272, 2.344, 8.461], [1.971, 1.234, 7.331], [5.749, 4.013, 6.827], [7.004, 6.656, 6.032], [8.501, 8.978, 10.398], [9.746, 1.919, 22.12], [9.962, 0.456, 17.881], [6.914, 3.734, 18.875], [0.472, 5.234, 18.43], [8.907, 7.058, 15.36], [3.348, 3.668, 22.546], [1.905, 7.166, 21.025], [4.496, 5.416, 22.113], [3.181, 3.616, 16.982], [6.796, 5.416, 16.934], [1.403, 7.15, 18.815], [9.744, 5.418, 22.128], [5.746, 5.417, 20.528], [5.788, 0.166, 22.494], [0.802, 1.864, 18.334], [9.943, 3.367, 18.012], [8.596, 7.169, 22.555], [1.903, 2.065, 16.723], [8.599, 0.175, 22.555], [4.54, 0.181, 18.07], [8.597, 3.667, 22.55], [4.494, 8.914, 22.118], [5.653, 1.918, 18.249], [0.495, 8.912, 20.543], [7.383, 1.894, 17.038], [8.066, 5.654, 14.122], [1.609, 5.41, 16.77], [0.539, 3.67, 22.493], [4.26, 7.423, 18.37], [1.828, 3.692, 18.858], [9.172, 5.73, 17.881], [3.023, 8.915, 20.731], [6.635, 8.856, 16.713], [8.878, -0.198, 15.265], [2.819, 7.124, 16.986], [8.275, 1.92, 20.731], [0.539, 0.168, 22.493], [7.161, 7.168, 21.021], [4.718, 2.442, 16.472], [3.347, 7.166, 22.545], [9.746, 8.918, 22.13], [5.482, 5.433, 18.426], [8.274, 8.92, 20.744], [3.02, 5.417, 20.73], [5.538, 9.037, 18.486], [0.502, 1.917, 20.537], [4.407, 3.613, 18.626], [6.97, 0.088, 18.884], [0.494, 5.421, 20.541], [3.026, 1.915, 20.736], [5.788, 3.673, 22.493], [8.178, 3.824, 17.18], [3.348, 0.164, 22.549], [0.508, 9.103, 18.382], [4.174, 5.415, 16.79], [1.735, 0.124, 18.956], [6.808, 7.175, 18.9], [7.162, 0.17, 21.027], [9.128, 8.634, 17.836], [8.273, 5.42, 20.74], [5.787, 7.163, 22.489], [7.986, 7.153, 17.088], [7.159, 3.67, 21.021], [8.219, -0.022, 17.022], [4.494, 1.917, 22.126], [3.82, 7.62, 15.392], [5.748, 1.923, 20.543], [7.805, 4.498, 12.481], [0.538, 7.169, 22.503], [5.749, 8.913, 20.536], [1.91, 3.666, 21.02], [1.911, 0.166, 21.022], [9.843, 6.136, 13.063], [9.174, -0.03, 13.243], [4.77, 1.875, 14.3], [5.603, 8.38, 14.992], [6.332, 6.572, 14.478], [8.531, 4.161, 15.281], [5.645, 3.457, 10.742], [0.909, 5.639, 14.551], [0.046, 8.573, 14.883], [3.151, 0.084, 16.075], [1.559, 8.748, 16.715], [4.536, 5.848, 14.816], [6.574, 0.091, 12.214]]}, "run_times": ["melt and quench of 2 cells with the learned potential PET-MAD, 64 runs (157 atoms): 2,581 to 6,597 s each on 4 vCPUs (AMD EPYC, Intel Xeon).", "r²SCAN relaxation, 125 runs (157 atoms): 120 to 1,118 s each on 16 vCPUs (AMD EPYC, Intel Xeon).", "HSE06 single point, 4 runs (157 atoms): 373 to 488 s each on 16 vCPUs (AMD EPYC)."]}